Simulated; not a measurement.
{"formula": "CaMgSn", "space_group": "Pnma", "property": "Seebeck coefficient against doping and temperature", "of": {"carriers": "electrons"}, "method": {"name": "Boltzmann equation at a constant relaxation time, on r²SCAN's bands with spin–orbit coupling", "program": "The DFT code and BoltzTraP2 26.3.1", "known_error": "In our tests on six undoped semimetals at 300 K, it had the wrong sign in four, and missed the measured coefficients by 9 to 177 μV/K. In later tests with the DFT code on ScAs and WSi₂, whose bands overlap by over 1 eV, it had the right signs, and missed their small coefficients by up to 7 μV/K. Our only test on a doped crystal whose bands overlap by over 0.1 eV in r²SCAN was Cu₃SbSe₄, which is really a semiconductor, and there it missed measured coefficients by up to 340 μV/K. Our checks add no k-points between the lines that a note describes, so a value can occasionally be off by several times what they show, above all where many bands cross near an edge, as in a supercell."}, "notes": ["Each mass is that of one parabolic band with as many electrons and the same conductivity or Seebeck coefficient. Those are of the electrons alone, and count the undoped crystal's own among them.", "The values without an axis are for grains of all orientations side by side.", "While one sign of carrier conducts, the coefficient depends on how the relaxation time changes with energy, and not on its length. The second set of values has scattering in proportion to the density of states, which in doped crystals missed measurements by more, nearly always falling short, and sometimes had the wrong sign. Among undoped semimetals it had the measured sign in CoSi, NbP, NbAs, TaAs and ScAs, but on r²SCAN's bands not in Fe₂VAl.", "Doping only moves the Fermi level in the static crystal's bands, which is crude at 10²¹ per cm³. Phonon drag and polarons are left out, and whether the crystal can be so doped or so heated isn't calculated."], "caution": "Some of these results are doubtful; see the notes after them.", "values": {"net_doping_per_cm3": [1e+18, 1e+19, 1e+20, 1e+21], "seebeck_coefficient_microvolt_per_K": {"300 K": [-35, -40, -69, -49], "600 K": [-40, -46, -91, -87], "900 K": [-39, -44, -82, -114]}, "seebeck_coefficient_with_scattering_by_density_of_states_microvolt_per_K": {"300 K": [46, 43, 5, -29], "600 K": [41, 40, 27, -42], "900 K": [35, 35, 28, -41]}, "seebeck_coefficient_by_axis_microvolt_per_K": {"a": {"300 K": [33, 32, 10, -64], "600 K": [36, 33, -4, -100], "900 K": [29, 27, -5, -112]}, "b": {"300 K": [-73, -79, -102, -55], "600 K": [-86, -93, -140, -96], "900 K": [-83, -88, -129, -124]}, "c": {"300 K": [-73, -77, -84, -32], "600 K": [-67, -72, -102, -69], "900 K": [-54, -58, -89, -101]}}, "conductivity_over_relaxation_time_1e18_per_ohm_m_s": {"300 K": [6.6, 6.7, 9.1, 48], "600 K": [9.7, 9.8, 11, 46], "900 K": [14, 14, 15, 46]}, "conductivity_over_relaxation_time_by_axis_1e18_per_ohm_m_s": {"a": {"300 K": [7.1, 6.9, 6.0, 25], "600 K": [9.3, 9.2, 8.6, 25], "900 K": [13, 13, 12, 25]}, "b": {"300 K": [5.2, 5.4, 8.7, 68], "600 K": [8.9, 9.1, 12, 66], "900 K": [15, 15, 17, 64]}, "c": {"300 K": [7.6, 8.0, 13, 50], "600 K": [11, 11, 14, 48], "900 K": [15, 15, 17, 47]}}, "undoped_seebeck_coefficient_microvolt_per_K": {"300 K": -34, "600 K": -39, "900 K": -39}, "undoped_seebeck_coefficient_with_scattering_by_density_of_states_microvolt_per_K": {"300 K": 46, "600 K": 41, "900 K": 35}, "undoped_seebeck_coefficient_by_axis_microvolt_per_K": {"a": {"300 K": 34, "600 K": 36, "900 K": 30}, "b": {"300 K": -72, "600 K": -85, "900 K": -83}, "c": {"300 K": -72, "600 K": -66, "900 K": -54}}, "undoped_conductivity_over_relaxation_time_1e18_per_ohm_m_s": {"300 K": 6.6, "600 K": 9.7, "900 K": 14}, "undoped_conductivity_over_relaxation_time_by_axis_1e18_per_ohm_m_s": {"a": {"300 K": 7.1, "600 K": 9.3, "900 K": 13}, "b": {"300 K": 5.1, "600 K": 8.9, "900 K": 15}, "c": {"300 K": 7.5, "600 K": 11, "900 K": 15}}, "undoped_carriers_of_each_sign_per_cm3": {"300 K": 4.9e+19, "600 K": 8.1e+19, "900 K": 1.3e+20}, "fermi_level_above_the_conduction_band_bottom_eV": {"300 K": [0.03, 0.03, 0.07, 0.25], "600 K": [0.01, 0.01, 0.05, 0.24], "900 K": [-0.02, -0.01, 0.02, 0.22]}, "conductivity_mass_in_electron_masses": {"300 K": [0.5, 0.5, 0.51, 0.59], "600 K": [0.53, 0.53, 0.54, 0.61], "900 K": [0.57, 0.57, 0.58, 0.64]}, "seebeck_mass_in_electron_masses": {"300 K": [1.2, 1.2, 1.2, 1.6], "600 K": [1.3, 1.3, 1.4, 1.6], "900 K": [1.5, 1.5, 1.5, 1.6]}, "highest_power_factor_over_relaxation_time_1e10_W_per_m_K2_s": {"300 K": 13, "600 K": 36, "900 K": 59}, "doping_at_that_power_factor_per_cm3": {"300 K": 6e+20, "600 K": 8e+20, "900 K": 1e+21}, "seebeck_coefficient_at_that_power_factor_microvolt_per_K": {"300 K": -63, "600 K": -96, "900 K": -114}, "with_a_coefficient_of_at_least_100_microvolt_per_K": {"highest_power_factor_over_relaxation_time_1e10_W_per_m_K2_s": {"600 K": 36}, "doping_at_that_power_factor_per_cm3": {"600 K": 7e+20}, "seebeck_coefficient_at_that_power_factor_microvolt_per_K": {"600 K": -100}}, "overlap_of_these_bands_eV": 0.13}, "structure": {"cell": {"a": 7.869, "b": 4.694, "c": 8.748}, "sites": [["Ca", "4c", 0.019, 0.25, 0.1837], ["Mg", "4c", 0.1435, 0.25, 0.5634], ["Sn", "4c", 0.2663, 0.25, 0.8848]], "relaxed_in": "r²SCAN", "starting_structure": "a measured one from the Crystallography Open Database"}, "ground_state": {"method": "r²SCAN", "program": "dft", "energy_above_hull_meV_per_atom": 0, "magnetic_order": "none"}, "notes_on_the_results": {"notes": ["The undoped crystal's own electrons and holes change the coefficient by 10 μV/K or more up to 10²⁰ per cm³ at 300 K, up to 10²⁰ at 600 K and up to 10²⁰ at 900 K, and the second set's often at heavier doping and lower temperature too. Those values hang on the overlap, and on giving electrons and holes the same relaxation time. r²SCAN can close a real gap. HSE06 gives these bands no gap.", "The bands have an overlap of 0.13 eV, against an overlap of 0.08 eV without spin–orbit coupling. A narrow gap or an overlap can change much with the method, and these results with it.", "Within 0.3 eV of their bottom, the conduction bands have minima at the zone-boundary point k = (0, 0.5, 0.5) (one valley, shared by 2 bands), at a point near k = (0.08, 0, 0) (2 valleys, 0.12 eV higher) and at a point near k = (0, 0.38, 0) (2 valleys, 0.17 eV higher). Here k is in the reciprocal axes of the conventional cell. Valleys with a barrier of under 15 meV between them count as one. Where two bands cross, the interpolation can make the crossing look like a valley.", "The sums count the calculated bands' states within 1.2 eV of the band edges, with BoltzTraP2's limit on the Fermi function's argument (fd._FD_XMAX) set to 60. For the second set, our script finds the mean squared velocity at each energy in bins of 0.005 meV, on up to eight randomly shifted k-meshes.", "BoltzTraP2 interpolated the bands from 1,923 k-points that symmetry leaves distinct, and misses further points near the edges by about 1 meV. The crystal's lattice planes lie up to 8.7 Å apart, so each k-point near a band edge was put on a line of 16 across the zone, at right angles to those planes. As a check, the sums were repeated with lines of half as many, and with a Fourier series that is smoother from one line to the next, and on a coarser mesh of the interpolated bands, each time with other random shifts. That changes the given tables of Seebeck coefficients and conductivities by 3% or less, with a coefficient's size taken as at least 86 μV/K and at most 500.", "If the real crystal has a gap, even HSE06 may leave it too narrow or closed, since the structure was relaxed without one, which can move the bonds that set it.", "The undoped values hang on the overlap, and the coefficient above all on the assumption that electrons and holes have the same relaxation time. At 300, 600 and 900 K the two sets disagree even in its sign, so the bands alone don't settle it.", "The highest power factor is sought among the dopings of 10¹⁷ to 10²¹ per cm³ that give the coefficient the carriers' own sign, and leave the Fermi level within 0.5 eV of the overlap. At 900 K it is still rising at one of those limits. At 300 and 600 K its coefficient is under 100 μV/K in size, so the carriers' own conduction of heat would leave a poor thermoelectric.", "The remaining notes are on the crystal's structure and ground state.", "Learned potentials relaxed some other structures of this formula and put them higher, and DFT didn't calculate them, so one may still be lower.", "The ground state's bands, in r²SCAN, touch or overlap only slightly, and that functional can close a real gap."]}, "run_times": {"this_property": ["r²SCAN+SOC single point with band energies, 10 runs (12 atoms, 168 k-points): from 39 s (bands at 35 k-points) to 3.2 min (bands at 237 k-points) on 16 vCPUs, summing to 17 min.", "BoltzTraP2, band interpolation and Boltzmann transport, 4 runs (12 atoms, 12 bands): from 31 s to 89 s (both of those: 1,923 irreducible k-points) on 4 vCPUs (AMD EPYC), summing to 3.9 min.", "BoltzTraP2, band interpolation and search for valleys (12 atoms, 12 bands, 511 irreducible k-points): 12 s on 4 vCPUs (AMD EPYC).", "Together these used 4.9 vCPU-hours."]}}